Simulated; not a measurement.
{"formula": "CuAl2O4", "space_group": "Fd-3m", "property": "surface energy and work function", "of": {"face": "(1 1 1)", "terminations": ["Al, with Cu at 0.58 Å beneath it as cut", "Cu, with 4 O at 0.66 Å beneath it as cut"]}, "method": {"name": "r²SCAN on a slab", "program": "dft"}, "notes": ["The cut breaks 10.4 Al–O (1.90 Å) and 6.9 Cu–O (1.87 Å) bonds per nm², for the two new faces together.", "The slab's two sides differ, so its energy and stress are their means, and any pair of numbers is in the order of the terminations.", "The slab is bare and stoichiometric. A learned potential (PET-OMat) chose its cut and starting positions, from which r²SCAN relaxed it, with its middle held.", "The remaining notes are on the crystal's structure and ground state.", "A real form can lie above another if it is made at high pressure or temperature. DFT can also misrank two forms, as r²SCAN puts rutile above anatase, and hcp Co above bcc.", "Without a U, r²SCAN can turn an insulating oxide or halide with moments into a metal.", "r²SCAN can give a metal moments that are too large, or that the real one lacks, and can choose the wrong order."], "caution": "Some of these results are doubtful; see the notes after them.", "structure": {"origin_choice": 2, "cell": {"a": 8.081}, "sites": [["Cu", "8a", 0.125, 0.125, 0.125], ["Al", "16d", 0.5, 0.5, 0.5], ["O", "32e", 0.2643, 0.2643, 0.2643]], "relaxed_in": "r²SCAN", "starting_structure": "a calculated one from the Materials Project", "slab": {"atoms": 42, "thickness_A": 13.7, "surface_cell": {"a": 5.77, "b": 5.77, "gamma": 120.0}}}, "values": {"mean_surface_energy_J_per_m2": null, "work_function_eV": null}, "ground_state": {"method": "r²SCAN", "program": "dft", "energy_above_hull_meV_per_atom": 74, "magnetic_order": "antiferromagnetic", "kind_of_order_is_decided_in_this_method": false}, "notes_on_the_results": {"notes": ["The slab, or the cell that it's set against, may not have kept the crystal's state of spins and orbitals. So its figures are unreliable, and none is given as a value.", "The remaining notes are on the crystal's structure and ground state.", "Another structure of this formula, one from the Materials Project in space group Cm, lies 8 meV per atom below the crystal.", "The magnetic order is undecided, since the lowest states are too close to rank with confidence.", "A distortion to a lower symmetry strains the crystal by up to 1.9% and shifts atoms by up to 0.05 Å, which is averaged out in the structure that is given."], "on_the_method": {"known_error": "None applies, since it gives no value."}}, "run_times": {"this_property": ["The learned potential PET-OMat, first guess at the structure, which DFT may not use (14 atoms): 12 s on 4 vCPUs (AMD EPYC).", "The learned potential PET-OMat, screening and relaxations of candidate slabs, 4 runs: from 96 s (at most 96 atoms, 1 face) to 11 min (at most 200 atoms, 1 face) on 16 vCPUs, summing to 25 min.", "r²SCAN relaxation in a fixed cell, with its SCF unconverged, 3 runs (spin-polarised, cell with vacuum): from 8.0 min (42 atoms, 49 k-points) to 23 min (84 atoms, 28 k-points) on 16 vCPUs, summing to 49 min.", "r²SCAN relaxation in a fixed cell, 3 runs (spin-polarised, cell with vacuum): from 41 min (42 atoms, 49 k-points, 11 steps) to 3.8 h (84 atoms, 28 k-points, 8 steps) on 32 vCPUs (AMD EPYC), summing to 5.2 h.", "r²SCAN relaxation in a fixed cell, 3 runs (spin-polarised, cell with vacuum): from 12 min (42 atoms, 49 k-points, 7 steps) to 85 min (84 atoms, 25 k-points, 12 steps) on 16 vCPUs, summing to 2.6 h.", "r²SCAN single point, 11 runs (spin-polarised): from 84 s (14 atoms, 1,500 k-points) to 68 min (84 atoms, 60 k-points, cell with vacuum) on 16 vCPUs, summing to 2.5 h.", "r²SCAN single point (84 atoms, 49 k-points, spin-polarised, cell with vacuum): 85 min on 32 vCPUs (AMD EPYC).", "r²SCAN single point, with its SCF unconverged, 2 runs (84 atoms, spin-polarised, cell with vacuum): 1.7 h (49 k-points) and 2.7 h (60 k-points) on 16 vCPUs.", "r²SCAN single point, out of memory (84 atoms, 60 k-points, spin-polarised, cell with vacuum): 14 s on 32 vCPUs (AMD EPYC).", "Together these used 384 vCPU-hours.", "These runs were for 6 cuts of its faces together."]}}